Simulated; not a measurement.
{"formula": "Ca(VO)2(PO4)2", "space_group": "Fdd2", "property": "phonon spectrum", "method": {"name": "harmonic phonons by finite displacements in r²SCAN+U", "program": "The DFT code for the forces and phonopy 4.13 for the dynamical matrices, with our own scripts for the force constants, their interpolation and the sums", "known_error": "In our tests of r²SCAN on magnetic insulators, mostly with a U, the highest optical frequency at Γ, without any longitudinal shift, was typically 1% from the measured one and at worst 35% (17 crystals), and the entropy, which lacks the spins' part, up to 22% too low (4). Those tests had phonopy's usual interpolation, and not this one, which hasn't been tested against measurement. It's least sure for the softest sound waves, which it can make too stiff or too soft, and so for the displacements, above all in layers, chains or molecules."}, "notes": ["The force constants are from frozen waves at 5 distinct wavevectors, on a superlattice that is at least 13 Å across.", "The LO–TO splitting is from Born charges and ε∞ found by perturbation theory with PBEsol+U, on the crystal as relaxed in PBEsol+U, with a U of 2.4 eV on V, so the longitudinal modes and the highest frequency are less sure than the rest.", "The optical frequencies at Γ are without the shift of the longitudinal modes.", "The sums over the modes are given whether or not the crystal survives to each temperature, and leave out anharmonicity, thermal expansion and the spins' part.", "An instability between the calculated wavevectors could be missed, as could a weak one to a uniform strain.", "The Debye temperature is that of a Debye spectrum with the same mean frequency, and can lie far from the usual one, which rests on the sound waves.", "Wavevectors q are in the reciprocal axes of the conventional cell. After ≡ comes the shortest equivalent one.", "The remaining notes are on the crystal's structure and ground state.", "r²SCAN+U can choose the wrong magnetic order, or give one to a crystal that really has none.", "A U can give moments to a compound with one d electron that really has none, as it does the metal SrVO₃, and VO₂, whose ions really pair."], "caution": "The crystal's structure or ground state is in some doubt; see the notes after the results.", "structure": {"cell": {"a": 11.671, "b": 15.824, "c": 7.207}, "sites": [["Ca", "8a", 0, 0, 0], ["V", "16b", 0.1112, 0.1186, 0.6063], ["P", "16b", 0.0004, 0.2077, 0.9951], ["O", "16b", 0.0006, 0.0831, 0.493], ["O", "16b", 0.0116, 0.1481, 0.8286], ["O", "16b", 0.0137, 0.3493, 0.6661], ["O", "16b", 0.1049, 0.2338, 0.4774], ["O", "16b", 0.108, 0.264, 0.012]], "relaxed_in": "r²SCAN+U (U = 1 eV on V)", "starting_structure": "a measured one from the Crystallography Open Database"}, "values": {"has_imaginary_modes": false, "highest_frequency_cm-1": 1150, "optical_frequencies_at_gamma_cm-1": [96, 96, 107, 114, 116, 127, 137, 153, 170, 175, 187, 200, 201, 203, 213, 214, 218, 221, 228, 231, 242, 242, 248, 259, 266, 271, 273, 275, 282, 282, 285, 286, 300, 300, 309, 309, 311, 320, 333, 336, 343, 345, 346, 360, 376, 412, 416, 435, 447, 459, 471, 474, 485, 490, 506, 532, 539, 561, 568, 586, 597, 603, 609, 611, 614, 619, 622, 792, 803, 966, 973, 974, 976, 977, 978, 985, 993, 1011, 1012, 1034, 1036, 1038, 1051, 1062, 1088, 1098, 1137], "highest_longitudinal_frequency_at_gamma_cm-1": 1141, "frequencies_at_zone_boundary_cm-1": {"q = (0, 1, 0)": [66, 66, 88, 88, 104, 104, 121, 121, 150, 150, 153, 153, 170, 170, 196, 196, 198, 198, 206, 206, 220, 220, 240, 240, 251, 251, 270, 270, 271, 271, 274, 274, 285, 285, 293, 293, 299, 299, 314, 314, 331, 331, 347, 347, 361, 361, 385, 385, 412, 412, 439, 439, 471, 471, 492, 492, 502, 502, 534, 534, 563, 563, 595, 595, 604, 604, 618, 618, 625, 625, 797, 797, 969, 969, 978, 978, 982, 982, 990, 990, 1010, 1010, 1035, 1035, 1054, 1054, 1094, 1094, 1142, 1142], "q = (1/2, 1/2, 1/2)": [90, 98, 106, 115, 119, 124, 133, 139, 143, 160, 165, 169, 175, 178, 179, 193, 196, 205, 208, 218, 221, 222, 228, 231, 238, 248, 251, 262, 267, 268, 273, 281, 286, 287, 296, 297, 305, 310, 317, 323, 330, 333, 341, 345, 354, 359, 364, 399, 406, 429, 434, 437, 438, 458, 477, 483, 486, 495, 547, 554, 556, 561, 588, 599, 600, 606, 614, 620, 623, 633, 797, 924, 925, 973, 973, 975, 980, 983, 999, 1004, 1009, 1016, 1032, 1035, 1038, 1043, 1084, 1115, 1125, 1145], "q = (0, 0, 1) ≡ (1, 1, 0)": [96, 96, 98, 98, 125, 125, 148, 148, 160, 160, 166, 166, 184, 184, 188, 188, 198, 198, 213, 213, 220, 220, 238, 238, 249, 249, 258, 258, 275, 275, 275, 275, 292, 292, 293, 293, 306, 306, 316, 316, 338, 338, 353, 353, 354, 354, 385, 385, 405, 405, 419, 419, 445, 445, 478, 478, 491, 491, 532, 532, 568, 568, 598, 598, 601, 601, 607, 607, 640, 640, 922, 922, 926, 926, 976, 976, 977, 977, 1012, 1012, 1016, 1016, 1038, 1038, 1040, 1040, 1062, 1062, 1148, 1148], "q = (1, 0, 0)": [97, 97, 119, 119, 130, 130, 137, 137, 149, 149, 163, 163, 186, 186, 189, 189, 200, 200, 215, 215, 232, 232, 235, 235, 238, 238, 259, 259, 262, 262, 273, 273, 283, 283, 292, 292, 311, 311, 315, 315, 327, 327, 351, 351, 370, 370, 399, 399, 417, 417, 418, 418, 446, 446, 479, 479, 488, 488, 532, 532, 568, 568, 586, 586, 595, 595, 616, 616, 638, 638, 918, 918, 929, 929, 976, 976, 978, 978, 999, 999, 1022, 1022, 1034, 1034, 1049, 1049, 1108, 1108, 1113, 1113]}, "dispersion_cm-1": {"(ζ, 0, 0)": {"ζ = 0": [0, 0, 0, 96, 96, 107, 114, 116, 127, 137, 158, 170, 175, 188, 200, 201, 203, 213, 214, 218, 223, 228, 231, 242, 243, 248, 259, 266, 273, 275, 282, 282, 285, 285, 291, 300, 302, 309, 311, 314, 333, 336, 339, 343, 346, 360, 376, 385, 413, 416, 435, 447, 459, 471, 474, 485, 493, 506, 532, 539, 561, 572, 586, 597, 603, 609, 611, 614, 619, 625, 803, 874, 966, 973, 974, 975, 977, 978, 985, 1011, 1012, 1031, 1034, 1036, 1051, 1062, 1088, 1098, 1104, 1137], "ζ = 1/2*": [63, 72, 92, 104, 105, 120, 121, 131, 133, 154, 156, 171, 183, 187, 187, 198, 205, 206, 209, 219, 221, 229, 231, 238, 239, 244, 259, 266, 268, 273, 276, 278, 283, 287, 290, 303, 303, 308, 311, 317, 324, 335, 341, 349, 361, 364, 374, 395, 415, 416, 433, 444, 447, 456, 474, 487, 490, 495, 531, 537, 564, 570, 583, 594, 597, 601, 613, 614, 627, 637, 846, 892, 957, 960, 975, 976, 977, 981, 984, 1010, 1015, 1029, 1031, 1036, 1048, 1057, 1097, 1104, 1107, 1128], "ζ = 1": [97, 97, 119, 119, 130, 130, 137, 137, 149, 149, 163, 163, 186, 186, 189, 189, 200, 200, 215, 215, 232, 232, 235, 235, 238, 238, 259, 259, 262, 262, 273, 273, 283, 283, 292, 292, 311, 311, 315, 315, 327, 327, 351, 351, 370, 370, 399, 399, 417, 417, 418, 418, 446, 446, 479, 479, 488, 488, 532, 532, 568, 568, 586, 586, 595, 595, 616, 616, 638, 638, 918, 918, 929, 929, 976, 976, 978, 978, 999, 999, 1022, 1022, 1034, 1034, 1049, 1049, 1108, 1108, 1113, 1113]}, "(0, ζ, 0)": {"ζ = 0": [0, 0, 0, 96, 96, 113, 116, 127, 134, 137, 153, 170, 175, 187, 200, 201, 203, 214, 218, 218, 221, 228, 231, 242, 242, 248, 259, 266, 271, 273, 282, 282, 285, 286, 288, 300, 300, 309, 309, 311, 320, 336, 343, 345, 346, 348, 376, 401, 412, 430, 435, 447, 469, 471, 474, 490, 501, 506, 532, 539, 561, 568, 586, 597, 609, 611, 614, 617, 622, 623, 792, 803, 967, 973, 975, 977, 978, 984, 985, 993, 1012, 1013, 1034, 1038, 1051, 1062, 1088, 1097, 1136, 1137], "ζ = 1/2*": [44, 45, 81, 88, 94, 101, 121, 123, 129, 140, 155, 176, 176, 179, 197, 199, 202, 202, 205, 212, 225, 227, 231, 244, 248, 252, 261, 264, 270, 273, 277, 279, 282, 292, 293, 297, 299, 302, 311, 318, 320, 336, 341, 348, 350, 362, 373, 399, 412, 419, 436, 445, 468, 471, 485, 490, 499, 507, 532, 537, 561, 567, 589, 598, 604, 610, 613, 620, 623, 625, 793, 801, 967, 972, 975, 979, 981, 982, 985, 993, 1011, 1012, 1034, 1036, 1051, 1059, 1090, 1097, 1139, 1140], "ζ = 1": [66, 66, 88, 88, 104, 104, 121, 121, 150, 150, 153, 153, 170, 170, 196, 196, 198, 198, 206, 206, 220, 220, 240, 240, 251, 251, 270, 270, 271, 271, 274, 274, 285, 285, 293, 293, 299, 299, 314, 314, 331, 331, 347, 347, 361, 361, 385, 385, 412, 412, 439, 439, 471, 471, 492, 492, 502, 502, 534, 534, 563, 563, 595, 595, 604, 604, 618, 618, 625, 625, 797, 797, 969, 969, 978, 978, 982, 982, 990, 990, 1010, 1010, 1035, 1035, 1054, 1054, 1094, 1094, 1142, 1142]}, "(0, 0, ζ)": {"ζ = 0": [0, 0, 0, 96, 96, 107, 114, 116, 127, 150, 153, 170, 175, 187, 200, 201, 204, 213, 214, 220, 221, 230, 231, 242, 242, 248, 259, 266, 271, 273, 275, 282, 285, 286, 286, 300, 309, 309, 311, 314, 320, 333, 336, 343, 345, 355, 360, 412, 416, 431, 435, 455, 459, 471, 476, 485, 490, 506, 532, 551, 561, 568, 593, 597, 603, 609, 611, 614, 619, 622, 792, 840, 966, 973, 974, 975, 977, 984, 993, 994, 1011, 1012, 1036, 1038, 1040, 1062, 1088, 1098, 1137, 1141], "ζ = 1/2*": [96, 105, 117, 122, 125, 128, 135, 137, 147, 154, 161, 162, 167, 172, 182, 190, 199, 204, 209, 211, 215, 218, 233, 234, 235, 235, 258, 259, 261, 277, 283, 285, 286, 291, 296, 304, 304, 310, 317, 326, 326, 329, 329, 352, 353, 357, 360, 390, 420, 427, 429, 434, 447, 451, 479, 484, 485, 499, 548, 556, 557, 559, 591, 596, 603, 604, 613, 617, 624, 635, 835, 859, 964, 966, 969, 971, 980, 983, 996, 1008, 1012, 1017, 1033, 1034, 1037, 1039, 1078, 1122, 1122, 1149], "ζ = 1": [96, 96, 98, 98, 125, 125, 148, 148, 160, 160, 166, 166, 184, 184, 188, 188, 198, 198, 213, 213, 220, 220, 238, 238, 249, 249, 258, 258, 275, 275, 275, 275, 292, 292, 293, 293, 306, 306, 316, 316, 338, 338, 353, 353, 354, 354, 385, 385, 405, 405, 419, 419, 445, 445, 478, 478, 491, 491, 532, 532, 568, 568, 598, 598, 601, 601, 607, 607, 640, 640, 922, 922, 926, 926, 976, 976, 977, 977, 1012, 1012, 1016, 1016, 1038, 1038, 1040, 1040, 1062, 1062, 1148, 1148]}}, "density_of_states": {"bin_width_cm-1": 100, "percent_of_modes": [2, 16, 21, 13, 11, 7, 6, 0, 2, 8, 9, 3]}, "mean_frequency_cm-1": 479, "mean_frequency_by_element_cm-1": {"Ca": 179, "V": 323, "P": 644, "O": 508}, "debye_temperature_of_the_mean_frequency_K": 920, "widest_gap_cm-1": 150, "branch_groups": [{"branches": 58, "range_cm-1": [0, 507], "kinetic_energy_percent": {"O": 64, "V": 19, "Ca": 10}}, {"branches": 4, "range_cm-1": [531, 572], "kinetic_energy_percent": {"O": 71, "P": 26}}, {"branches": 8, "range_cm-1": [583, 642], "kinetic_energy_percent": {"O": 74, "P": 22}}, {"branches": 20, "range_cm-1": [792, 1150], "kinetic_energy_percent": {"O": 71, "P": 24}}], "zero_point_energy_meV_per_atom": 89.2, "vibrational_free_energy_meV_per_atom": {"50 K": 89, "100 K": 88, "200 K": 82, "298 K": 69, "600 K": -2, "1000 K": -149}, "vibrational_entropy_J_per_K_mol_atoms": {"50 K": 0.6, "100 K": 3.2, "200 K": 9.6, "298 K": 15.5, "600 K": 29.0, "1000 K": 40.7}, "isochoric_heat_capacity_J_per_K_mol_atoms": {"50 K": 1.7, "100 K": 6.1, "200 K": 12.7, "298 K": 16.5, "600 K": 21.7, "1000 K": 23.6}, "isochoric_specific_heat_at_298_K_J_per_g_K": 0.681, "mean_on_site_force_constant_N_per_m": {"Ca": 93, "V": 442, "P": 992, "O": 333}, "rms_displacement_along_one_axis_at_298_K_Å": {"Ca": 0.097, "V": 0.063, "P": 0.06, "O": 0.083}, "rms_displacement_along_one_axis_at_0_K_Å": {"Ca": 0.053, "V": 0.038, "P": 0.038, "O": 0.056}, "rms_displacement_by_axis_at_298_K_Å": {"Ca": {"a": 0.084, "b": 0.12, "c": 0.084}, "V": {"a": 0.063, "b": 0.065, "c": 0.062}, "P": {"a": 0.063, "b": 0.058, "c": 0.06}, "O": {"a": 0.081, "b": 0.083, "c": 0.086}}}, "ground_state": {"method": "r²SCAN+U", "program": "dft", "energy_above_hull_meV_per_atom": 0, "magnetic_order": "ferromagnetic", "kind_of_order_is_decided_in_this_method": false}, "notes_on_the_results": {"notes": ["For the interpolation, each force constant, apart from the dipoles' part, which is summed by Ewald's method, is shared among its pair's periodic images, with weights that fall as the seventh power of their distance, and the shares are then adjusted to meet Born and Huang's conditions of rotational invariance and zero stress. That leaves the modes at the superlattice's own wavevectors as they were calculated.", "The zone's boundary is listed only where a wave doubles the cell. The softest mode there has 50% of its kinetic energy on O, 24% on V and 17% on Ca.", "The forces are those of its calculated ferromagnetic order at 0 K.", "The dispersion's lines are in the reciprocal axes of the conventional cell, and run from Γ up to the wave that doubles the primitive cell. A point with * is interpolated, which is least sure for the lowest branches, and can make a real mode imaginary, or an imaginary one real. At ζ = 0 the longitudinal modes have their shift for that direction.", "The remaining notes are on the crystal's structure and ground state.", "The magnetic order is undecided, since the lowest states are too close to rank with confidence.", "The gap depends on the order: in r²SCAN+U and on the same k-points, another state, with opposed spins and no net moment, has a gap that is 0.09 eV wider."]}, "run_times": {"this_property": ["r²SCAN+U single point, 206 runs (spin-polarised): from 41 s (30 atoms, 96 k-points) to 3.3 min (60 atoms, 48 k-points) on 16 vCPUs, summing to 6.5 h.", "PBEsol+U single point, 2 runs (30 atoms, 32 k-points, spin-polarised): 29 to 41 s each on 4 vCPUs (AMD EPYC).", "PBEsol+U single point (30 atoms, 135 k-points, spin-polarised): 30 s on 16 vCPUs (AMD EPYC).", "PBEsol+U search for the lowest filling of the orbitals (30 atoms, 12 k-points, spin-polarised, light settings): 22 s on 4 vCPUs (AMD EPYC).", "PBEsol+U relaxation (30 atoms, 32 k-points, spin-polarised, 6 steps): 22 s on 16 vCPUs (AMD EPYC).", "PBEsol+U single point with band energies, 3 runs (30 atoms, 135 k-points, spin-polarised): from 32 s (bands at 6 k-points) to 72 s (bands at 64 k-points) on 16 vCPUs (AMD EPYC), summing to 2.4 min.", "PBEsol+U DFPT permittivity and Born charges with their ground state (30 atoms, 48 k-points, 96-point k-mesh for the field's response in a reduced basis, spin-polarised): 6.3 min on 16 vCPUs (AMD EPYC).", "phonopy, phonon spectrum and thermal properties from given force constants (30 atoms): 8 s on 4 vCPUs (AMD EPYC).", "phonopy, phonon spectrum and thermal properties from given force constants (30 atoms): 1.8 min on 1 vCPU (Intel Xeon).", "phonopy, phonon density of states from given force constants (30 atoms): 35 s on 1 vCPU (Intel Xeon).", "phonopy, phonon dispersion from given force constants (30 atoms): 2 s on 1 vCPU (Intel Xeon).", "Together these used 106 vCPU-hours."]}}